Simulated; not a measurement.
{"formula": "Cs2Pd3US6", "space_group": "Fmmm", "property": "Bader charges", "method": {"name": "r²SCAN+rVV10, with Bader's analysis of the density", "program": "our DFT code", "known_error": "In our tests on over 100 crystals, our DFT code's and VASP's mean charges of an element differed by 0.01 e in the median, and by about 0.3 e at most, in perchlorates, where our DFT code's match a calculation with all the electrons."}, "notes": ["A Bader charge is not an oxidation state: in a salt it's usually smaller, and in an alloy it also counts how the atoms share the space.", "Our own script averages the atoms' charges, and gives any maximum of the density on a bond between two like atoms of a non-metal or metalloid to those atoms.", "The values leave out spin–orbit coupling.", "The remaining notes are on the crystal's structure and ground state.", "A partly filled 5f shell has several states in r²SCAN, and a calculation can end in one that is up to 0.1 eV per atom above the lowest, with another gap and another ranking of the magnetic orders.", "The ground state's moments on uranium are the spins alone, without the orbital moments that spin–orbit coupling brings. The real moments on uranium, and their order, may be quite different, or they may vanish.", "r²SCAN puts the filled 5f levels of uranium too high and the empty ones too low, so the real gap may be much wider than r²SCAN's.", "The ground state's two gaps alone don't show whether spin–orbit coupling has inverted the bands.", "r²SCAN+rVV10 can choose the wrong magnetic order, or give one to a crystal that really has none."], "caution": "The crystal's structure or ground state is in some doubt; see the notes after the results.", "structure": {"cell": {"a": 9.768, "b": 15.107, "c": 16.97}, "sites": [["Cs", "8f", 0.25, 0.25, 0.25], ["Cs", "8h", 0, 0.2037, 0], ["Pd", "8g", 0.3249, 0, 0], ["Pd", "16n", 0.162, 0, 0.1581], ["U", "8i", 0, 0, 0.3326], ["S", "16m", 0, 0.1051, 0.2006], ["S", "32p", 0.1914, 0.1068, 0.3997]], "relaxed_in": "r²SCAN+rVV10", "starting_structure": "a measured one from the Crystallography Open Database"}, "values": {"mean_charges_e": {"Cs": 0.83, "Pd": 0.28, "U": 2.07, "S": -0.76}, "mean_basin_volumes_Å3": {"Cs": 36.7, "Pd": 19.6, "U": 19.0, "S": 26.9}}, "ground_state": {"method": "r²SCAN+rVV10", "program": "our DFT code", "energy_above_hull_meV_per_atom": 0, "magnetic_order": "ferromagnetic", "kind_of_order_is_decided_in_this_method": false}, "notes_on_the_results": {"notes": ["The remaining notes are on the crystal's structure and ground state.", "The magnetic order is undecided, since the lowest states are too close to rank with confidence.", "The gap depends on the order: in r²SCAN+rVV10 and on the same k-points, another state, with opposed spins and no net moment, has a gap that is 0.21 eV wider."]}, "run_times": {"this_property": ["Our DFT code, r²SCAN+rVV10 single point with Bader charges (24 atoms, 72 k-points, spin-polarised): 90 s on 16 vCPUs (AMD EPYC)."]}}